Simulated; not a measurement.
{"material": "amorphous Si₆₃Ca₃₇ oxide", "nominal_atomic_percent": {"Ca": 14.07, "O": 61.98, "Si": 23.95}, "how_its_cells_were_made": "The learned potential PET-MAD-S 1.6 cooled 6 melts of about 100 atoms (starting temperature 3200 to 4200 K) at 71 to 92 K/ps, with its pressure corrected to DFT's, to 45% of their starting temperature, and then to 300 K in a few ps. VASP, in r²SCAN+rVV10 without spin, then relaxed each glass's atoms and volume at 0 K. Springs kept the hot anions from pairing. So fast a quench leaves more disorder than a real glass has, and the composition may really crystallise or unmix.", "cell": "Number 3 of 6. One cell's values scatter about the glass's.", "atoms_in_the_cell": {"Ca": 14, "O": 62, "Si": 24}, "structure": {"method": "A learned potential's quench, last relaxed in r²SCAN+rVV10 by our DFT code.", "cubic_cell_side_angstrom": 11.134, "positions_angstrom": {"Ca": [[0.62, 4.89, 1.03], [6.34, 0.66, 5.91], [9.97, 7.92, 4.03], [6.67, 7.12, 4.92], [6.54, 6.64, 8.31], [8.15, 1.34, 1.91], [8.85, 1.09, 8.63], [0.19, 7.99, 0.92], [1.87, 1.23, 7.2], [4.55, 4.33, 6.49], [0.56, 10.52, 10.13], [3.42, 6.83, 10.66], [4.05, 11.02, 1.35], [1.22, 10.75, 3.81]], "O": [[9.67, 3.77, 2.44], [4.77, 6.76, 6.72], [2.54, 5.84, 8.6], [2.18, 6.67, 1.39], [8.8, 6.75, 5.71], [6.27, 4.85, 5.17], [9.35, 0.28, 6.17], [2.58, 11.03, 8.94], [9.97, 8.87, 6.34], [3.01, 3.83, 4.58], [4.68, 9.95, 10.4], [6.65, 3.0, 3.23], [4.67, 2.1, 5.62], [7.87, 10.18, 1.69], [10.33, 10.51, 8.4], [3.67, 7.6, 3.51], [3.61, 4.41, 10.36], [10.09, 1.59, 3.84], [9.96, 9.43, 0.13], [9.07, 5.18, 9.1], [0.79, 10.65, 6.2], [8.72, 0.58, 10.9], [1.17, 4.04, 9.83], [1.6, 5.86, 3.74], [5.55, 7.44, 10.17], [2.3, 8.81, 10.32], [10.05, 10.19, 3.87], [7.73, 5.36, 3.12], [5.27, 2.41, 9.87], [10.86, 6.56, 10.42], [5.79, 8.8, 1.28], [4.08, 2.01, 3.06], [10.11, 3.42, 10.78], [7.37, 9.43, 10.37], [1.71, 0.24, 1.48], [10.86, 2.23, 8.38], [1.06, 8.34, 3.1], [8.67, 3.57, 4.82], [1.69, 5.14, 6.26], [0.78, 1.6, 10.69], [0.05, 6.39, 7.81], [7.22, 8.44, 6.82], [10.11, 6.31, 2.1], [2.96, 3.23, 7.95], [6.0, 4.4, 8.26], [3.42, 10.25, 3.32], [5.84, 9.29, 3.73], [5.07, 3.63, 1.19], [6.83, 1.79, 7.8], [5.95, 1.17, 1.52], [2.19, 1.37, 4.91], [7.72, 0.5, 4.14], [0.22, 3.81, 4.57], [2.22, 7.66, 6.74], [7.73, 3.1, 9.83], [3.26, 1.93, 0.26], [4.15, 9.12, 5.63], [7.87, 7.98, 3.08], [8.29, 4.99, 0.56], [9.01, 7.54, 8.43], [4.01, 8.83, 8.22], [1.34, 3.01, 1.77]], "Si": [[0.12, 2.78, 9.79], [8.55, 10.16, 0.14], [8.74, 7.91, 6.82], [1.57, 6.32, 7.34], [5.43, 2.47, 2.29], [4.34, 3.07, 10.99], [7.29, 4.19, 4.18], [10.0, 3.2, 3.96], [8.93, 5.24, 2.05], [9.26, 0.27, 4.51], [4.21, 9.09, 4.0], [3.82, 8.05, 6.81], [10.1, 6.47, 9.03], [1.72, 1.73, 0.93], [6.4, 2.96, 8.82], [6.92, 9.08, 2.47], [8.76, 4.22, 10.35], [10.51, 10.35, 6.82], [1.61, 4.61, 4.74], [2.59, 4.25, 9.07], [3.47, 2.22, 4.56], [2.17, 7.18, 2.94], [3.33, 9.71, 9.41], [5.9, 8.87, 10.77]]}}, "density": {"method": "The volume that VASP's r²SCAN+rVV10 gave after the learned potential's quench.", "known_error": "It was 4% from the measured density (root mean square) in 45 oxide glasses and dense films.", "g_per_cm3": 2.68}, "thermal_conductivity": {"method": "Calculated by the harmonic theory of Allen and Feldman, in r²SCAN+rVV10 without spin, by our plane-wave PAW DFT code. That relaxed the cell's atoms again at its volume, to 0.003 eV/Å, and found its force constants by perturbation theory, at 500 eV and Γ. They were interpolated to 4×4×4 wavevectors, with the long-ranged forces of the Born charges. A mode's diffusivity sums its couplings to the others by the heat flux, and we gave that sum's delta function a Gaussian's standard deviation of 1.3 meV, which is four spacings of the lower half of the modes. The modes have Bose–Einstein statistics, and the structure is frozen at every temperature. Anharmonicity, the long free paths of sound waves, any electrons' heat and a film's interfaces are left out.", "known_error": "It usually reads low, and it failed its check on films. For about 55 bulk oxide glasses at room temperature, it gave a median 0.8 of the measured value, and 0.65 to 1.1 for eight in ten. About a quarter of those were measured as diffusivities, which we multiplied by our own heat capacities. For 19 oxide and nitride films the median was 0.8 too, but that range was 0.5 to 1.6, and it predicted the changes between one laboratory's films no better than assuming none. In–Zn and In–Ga–Zn oxides read 0.45 to 0.75, and no oxide of Hf or Zr could be checked. Other temperatures are nearly unchecked, and the cold values can be much lower still, as Si₃N₄'s was at 100 K.", "at_300_k_w_per_m_k": 0.848, "along_x_y_and_z_at_300_k_w_per_m_k": [0.907, 0.736, 0.9], "by_temperature_w_per_m_k": {"100 K": 0.456, "150 K": 0.615, "200 K": 0.72, "250 K": 0.793, "300 K": 0.848, "400 K": 0.921, "500 K": 0.967, "600 K": 0.997}}, "dielectric_response": {"method": "Perturbation theory in r²SCAN+rVV10 by our DFT code, on a shifted 2×2×2 mesh, with the ions' part from the harmonic modes at Γ. One soft mode can dominate that part in a cell.", "known_error": "These weren't themselves checked against measurements. In 356 oxide cells both constants were a median 2% above those of a method in VASP, whose static constant erred by about 25% against measured oxides. That one was 1.6 to 1.8 times too high for five of nine films with much La or Zr, and only 0.4 to 0.6 of the four highest measured constants, those of Nb₂O₅, SrTa₂O₆, LaLuO₃ and a bismuth borate.", "electronic_dielectric_constant": 2.55, "static_dielectric_constant": 7.4, "mean_born_charges_e": {"Ca": 2.35, "O": -1.73, "Si": 3.1}}, "run_times": ["r²SCAN+rVV10 relaxation, perturbation theory with a field and Allen–Feldman sums in our DFT code (100 atoms): 382 s on 16 vCPUs (AMD EPYC)."]}